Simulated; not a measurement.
{"formula": "Dy2Sb5", "space_group": "P2_1/m", "property": "electric field gradients and quadrupole couplings", "method": {"name": "r²SCAN+rVV10", "program": "our DFT code", "known_error": "In our tests on 74 crystals, 83 quadrupole couplings of various elements lay typically 10% from the measured ones, and within 25% four times in five, though small ones can be far off."}, "notes": ["The gradients are for atoms at rest. Vzz is the tensor's principal value of largest size. A coupling is the size of eQVzz/h, for the isotope's tabulated quadrupole moment Q (Stone, IAEA, INDC(NDS)-0833, 2021). A site's number counts its element's sites in the structure's order.", "Spin–orbit coupling is left out, which can move the gradients at and beside Sb. In our tests it moved some heavy elements' by next to nothing, and Bi's in Bi₂Se₃ by over half.", "In our tests on five metals of lanthanides with 4f in the core, each relaxed in both codes, our DFT code's and VASP's gradients at atoms other than the lanthanide and Pt differed by up to a quarter, and small ones and their asymmetries by more.", "Any hyperfine field from the 4f moments of Dy is left out.", "The remaining notes are on the crystal's structure and ground state.", "Dy is calculated as trivalent, with its 4f electrons held in the core, so their moment and levels are left out. Its PAW file is pslibrary's, regenerated with an added f projector that was set by agreement with VASP.", "The ground state's values with spin–orbit coupling are our DFT code's without it, plus the changes that VASP finds in r²SCAN, since our DFT code can't add it with our PAW files that hold 4f electrons in the core."], "caution": "Some of these results are doubtful; see the notes after them.", "structure": {"cell": {"a": 13.093, "b": 4.187, "c": 14.663, "beta": 102.5}, "sites": [["Dy", "2e", 0.0475, 0.25, 0.3626], ["Dy", "2e", 0.3313, 0.25, 0.5777], ["Dy", "2e", 0.3385, 0.25, 0.8547], ["Dy", "2e", 0.608, 0.25, 0.7715], ["Sb", "2e", 0.0284, 0.25, 0.0997], ["Sb", "2e", 0.1389, 0.25, 0.6765], ["Sb", "2e", 0.2792, 0.25, 0.0589], ["Sb", "2e", 0.287, 0.25, 0.3487], ["Sb", "2e", 0.5747, 0.25, 0.2654], ["Sb", "2e", 0.5757, 0.25, 0.5521], ["Sb", "2e", 0.5805, 0.25, 0.9754], ["Sb", "2e", 0.8469, 0.25, 0.1752], ["Sb", "2e", 0.8571, 0.25, 0.4809], ["Sb", "2e", 0.8606, 0.25, 0.7786]], "relaxed_in": "r²SCAN+rVV10", "starting_structure": "a calculated one from the Materials Project"}, "values": {"sites": {"Dy1": {"Vzz_1e21_V_per_m2": null}, "Dy2": {"Vzz_1e21_V_per_m2": null}, "Dy3": {"Vzz_1e21_V_per_m2": null}, "Dy4": {"Vzz_1e21_V_per_m2": null}, "Sb1": {"Vzz_1e21_V_per_m2": 5.71, "asymmetry": 0.57, "Vzz_axis": "towards a neighbouring Sb", "isotope": "121Sb", "quadrupole_coupling_size_MHz": 74.9, "highest_NQR_line_MHz": 21.3}, "Sb2": {"Vzz_1e21_V_per_m2": -47.9, "asymmetry": 0.19, "Vzz_axis": "at 88° to its shortest bond (to Sb)", "isotope": "121Sb", "quadrupole_coupling_size_MHz": 629, "highest_NQR_line_MHz": 187}, "Sb3": {"Vzz_1e21_V_per_m2": -42.0, "asymmetry": 0.08, "Vzz_axis": "at 88° to its shortest bond (to Sb)", "isotope": "121Sb", "quadrupole_coupling_size_MHz": 551, "highest_NQR_line_MHz": 165}, "Sb4": {"Vzz_1e21_V_per_m2": -39.1, "asymmetry": 0.02, "Vzz_axis": "at 88° to its shortest bond (to Sb)", "isotope": "121Sb", "quadrupole_coupling_size_MHz": 514, "highest_NQR_line_MHz": 154}, "Sb5": {"Vzz_1e21_V_per_m2": 1.7, "asymmetry": 0.07, "Vzz_axis": "at 64° to its shortest bond (to Dy)", "isotope": "121Sb", "quadrupole_coupling_size_MHz": 22.3, "highest_NQR_line_MHz": 6.7}, "Sb6": {"Vzz_1e21_V_per_m2": -41.7, "asymmetry": 0.07, "Vzz_axis": "at 88° to its shortest bond (to Sb)", "isotope": "121Sb", "quadrupole_coupling_size_MHz": 548, "highest_NQR_line_MHz": 164}, "Sb7": {"Vzz_1e21_V_per_m2": -41.0, "asymmetry": 0.09, "Vzz_axis": "at 89° to its shortest bond (to Sb)", "isotope": "121Sb", "quadrupole_coupling_size_MHz": 539, "highest_NQR_line_MHz": 161}, "Sb8": {"Vzz_1e21_V_per_m2": 21.6, "asymmetry": 0.45, "Vzz_axis": "at 28° to its shortest bond (to Sb)", "isotope": "121Sb", "quadrupole_coupling_size_MHz": 283, "highest_NQR_line_MHz": 82.0}, "Sb9": {"Vzz_1e21_V_per_m2": -16.7, "asymmetry": 0.98, "isotope": "121Sb", "quadrupole_coupling_size_MHz": 219, "highest_NQR_line_MHz": 58.0}, "Sb10": {"Vzz_1e21_V_per_m2": -38.5, "asymmetry": 0.05, "Vzz_axis": "at 90° to its shortest bond (to Sb)", "isotope": "121Sb", "quadrupole_coupling_size_MHz": 505, "highest_NQR_line_MHz": 151}}}, "ground_state": {"method": "r²SCAN+rVV10", "program": "our DFT code", "energy_above_hull_meV_per_atom": 13, "magnetic_order_without_4f_moments": "none"}, "notes_on_the_results": {"notes": ["In 10²¹ V/m², Vzz comes out as −5.59 (asymmetry 0.86) at Dy1, −1.4 (asymmetry 0.66) at Dy2, +3.43 (asymmetry 0.71) at Dy3 and −2.76 (asymmetry 0.02) at Dy4. That isn't given as a value, since the 4f electrons are frozen as a round shell, which leaves out their own gradient.", "At Sb1, a coarser mesh of k-points changes the gradient by 8%.", "At Sb5, a coarser mesh of k-points changes the gradient by 7%.", "By Löwdin's projections, Sb2's p orbital along the axis of Vzz holds 1.39 electrons, and the two across it 0.93 each on average; Sb3's p orbital along the axis of Vzz holds 1.42 electrons, and the two across it 0.97 each on average; Sb6's p orbital along the axis of Vzz holds 1.41 electrons, and the two across it 0.99 each on average. These counts move charge from anions to cations, so they compare only between sites with like neighbours, and to about 0.03 electron. In our tests such counts followed large changes of a gradient, but not always those of about 10%.", "Where the asymmetry is near 1, Vzz's sign and axis say little."]}, "run_times": {"this_property": ["Our DFT code, r²SCAN+rVV10 single point with electric field gradients, 2 runs (28 atoms): 36 s (72 k-points) and 48 s (120 k-points) on 16 vCPUs (AMD EPYC).", "Our DFT code, r²SCAN+rVV10 single point (28 atoms, 120 k-points): 82 s on 16 vCPUs (AMD EPYC).", "Together these used 44 vCPU-minutes."]}}